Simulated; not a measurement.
{"formula": "Ca2Mg5Zn4", "space_group": "Immm", "property": "relaxed structure and formation energy", "method": {"name": "r²SCAN", "program": "dft", "known_error": "On alloys and other crystals with few anions or none in our tests, it missed measured formation enthalpies by 0.05 eV per atom and volumes by 1.5% on average. Its competing phases and elements may have used any of our builds. Put on one zero, their energies agreed within 0.13 meV per atom in nine of ten, but about one magnetic run in fifty ended in another state."}, "notes": ["A learned potential took the relaxation's first steps, and DFT finished it. No distortion of lower symmetry was looked for, except any that an order of spins or orbitals brings, so the crystal may be unstable against one.", "The hull is built from a list of measured and predicted phases of these elements, in the same method. Most of those were relaxed by a learned potential and then loosely by DFT, which in a few left the potential's cell as it was.", "The states at the Fermi level are averaged over about 0.1 eV.", "A label such as Mg1 counts that element's sites, in the structure's order.", "The formation energy is relative to fcc Ca, hcp Mg and hcp Zn.", "Our list of phases has no other structure of this formula, so none was compared."], "structure": {"cell": {"a": 5.853, "b": 8.694, "c": 9.452}, "sites": [["Ca", "4i", 0, 0, 0.2091], ["Mg", "2b", 0, 0.5, 0.5], ["Mg", "8n", 0.2495, 0.3087, 0], ["Zn", "8l", 0, 0.3461, 0.2541]], "relaxed_in": "r²SCAN", "before_relaxation": {"source": "a calculated one from the Alexandria database", "space_group": "Immm", "cell": {"a": 5.924, "b": 8.722, "c": 9.52}, "sites": [["Ca", "4i", 0, 0, 0.2086], ["Mg", "2b", 0, 0.5, 0.5], ["Mg", "8n", 0.2503, 0.3112, 0], ["Zn", "8l", 0, 0.345, 0.2531]]}}, "values": {"formation_energy_eV_per_atom": -0.121, "energy_above_hull_meV_per_atom": 58, "cohesive_energy_eV_per_atom": 1.81, "band_gap_eV": 0.0, "states_at_fermi_level_per_eV_per_atom": 0.44, "unenhanced_sommerfeld_coefficient_mJ_per_K2_per_mol_of_atoms": 1.03, "density_g_per_cm3": 3.2, "volume_Å3_per_atom": 21.86, "magnetic_order": "none", "dimensions_of_bonding": 3, "is_polar": false, "nearest_neighbours_Å": {"Mg–Zn": 2.68, "Zn–Zn": 2.68, "Ca–Zn": 3.04}, "neighbours": {"Ca": "6 Zn (2 at 3.04 and 4 at 3.24 Å) and 10 Mg (6 at 3.53 and 4 at 3.64 Å)", "Mg1": "4 Zn at 2.68 Å, 4 Mg at 3.06 Å and 4 Ca at 3.53 Å [icosahedron]", "Mg2": "4 Zn (2 at 2.83 and 2 at 3.06 Å), 4 Mg at 2.92 to 3.33 Å and 4 Ca (2 at 3.53 and 2 at 3.64 Å)", "Zn": "1 Zn at 2.68 Å, 5 Mg (1 at 2.68, 2 at 2.83 and 2 at 3.06 Å) and 3 Ca (1 at 3.04 and 2 at 3.24 Å)"}, "shortest_distances_of_other_pairs_Å": {"Ca–Ca": 3.95}, "lowest_mixture_of_other_formulas": [{"formula": "CaMg2Zn", "space_group": "Cmcm", "share_of_atoms": 0.545, "formation_energy_eV_per_atom": -0.175, "structure_is_from": "OQMD"}, {"formula": "CaMgZn5", "space_group": "Pnma", "share_of_atoms": 0.318, "formation_energy_eV_per_atom": -0.263, "structure_is_from": "Alexandria"}, {"formula": "Mg", "share_of_atoms": 0.136}], "energy_above_that_mixture_meV_per_atom": 58}, "notes_on_the_results": {"notes": ["No lower state came from starting with parallel spins. The first, coarse run had moments, which died in the relaxation."]}, "run_times": {"relaxation_and_ground_state": ["The learned potential PET-MAD, first guess at the structure, which DFT may not use (11 atoms): 18 s on 4 vCPUs (AMD EPYC).", "r²SCAN single point, 5 runs (11 atoms): from 21 s to 34 s (both of those: 144 k-points, spin-polarised, light settings) on 4 vCPUs (Intel Xeon), summing to 2.3 min.", "r²SCAN relaxation, 2 runs (11 atoms): 9 s (360 k-points, 4 steps) and 10 s (192 k-points, spin-polarised, 5 steps) on 16 vCPUs (AMD EPYC).", "r²SCAN single point with band energies (11 atoms, 180 k-points, bands at 161 k-points): 21 s on 16 vCPUs (Intel Xeon).", "Together these used 21 vCPU-minutes."]}}